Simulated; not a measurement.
{"formula": "Sr2PtAu3Sn4", "space_group": "P-4m2", "property": "Bader charges", "method": {"name": "r²SCAN, with Bader's analysis of the density", "program": "our DFT code", "known_error": "In our tests on over 100 crystals, our DFT code's and VASP's mean charges of an element differed by 0.01 e in the median, and by about 0.3 e at most, in perchlorates, where our DFT code's match a calculation with all the electrons."}, "notes": ["Sites are numbered by element in the order of the structure's list, and are given only where an element's atoms differ by 0.05 e or more.", "A Bader charge is not an oxidation state: in a salt it's usually smaller, and in an alloy it also counts how the atoms share the space.", "Our own script averages the atoms' charges, and gives any maximum of the density on a bond between two like atoms of a non-metal or metalloid to those atoms.", "Electrons between the atoms, as in an electride, count as an atom's unless the density has a maximum there.", "The values leave out spin–orbit coupling."], "values": {"mean_charges_e": {"Sr": 1.46, "Pt": -1.12, "Au": -1.06, "Sn": 0.35}, "charges_of_unlike_sites_e": {"Au1": -0.89, "Au2": -1.15, "Sn1": 0.28, "Sn2": 0.27, "Sn3": 0.43}, "mean_basin_volumes_Å3": {"Sr": 20.2, "Pt": 27.1, "Au": 28.4, "Sn": 23.7}}, "structure": {"cell": {"a": 4.712, "c": 11.144}, "sites": [["Sr", "2g", 0, 0.5, 0.2372], ["Pt", "1a", 0, 0, 0], ["Au", "1b", 0.5, 0.5, 0], ["Au", "2g", 0, 0.5, 0.6387], ["Sn", "1c", 0.5, 0.5, 0.5], ["Sn", "1d", 0, 0, 0.5], ["Sn", "2g", 0, 0.5, 0.8799]], "relaxed_in": "r²SCAN", "starting_structure": "a calculated one from the Alexandria database"}, "ground_state": {"method": "r²SCAN", "program": "our DFT code", "energy_above_hull_meV_per_atom": 35, "magnetic_order": "none"}, "run_times": {"this_property": ["Our DFT code, r²SCAN single point with Bader charges (10 atoms, 384 k-points): 52 s on 4 vCPUs (AMD EPYC)."]}}